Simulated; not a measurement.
{"formula": "BaAl4S7", "space_group": "Pmn2_1", "property": "point defect", "of": {"defect": "interstitial S"}, "method": {"name": "r²SCAN supercell at one k-point, searched from several starting structures in PBEsol, corrected for its size, and set against HSE06's band edges", "program": "VASP 6.6.1, with our DFT code for the band edges and the permittivity, and pydefect 0.10.1 for the correction", "known_error": "This sort of defect wasn't checked systematically, but donors' levels deeper than 0.1 eV were 0.4 eV from measured ones on average, and anion vacancies' 0.6 eV; formation energies were 0.5 eV off for Schottky and Frenkel pairs, nearly all in halides, and a like calculation of neutral oxygen vacancies was 0.8 eV off."}, "notes": ["Charges from +2 to −2 were calculated, in a supercell of 96 atoms whose images lie 12.5 Å apart. There, at one mean-value k-point, away from Γ, VASP relaxed 16 defect structures with PBEsol, and then, with r²SCAN, the best at each charge that the defect held. A relaxation stops, often at its first step in the second functional, once it is predicted to gain under 4 meV more in the first or 8 meV in the second, and that gain is counted. One that runs out of steps may have up to 50 meV left. The size correction (after Kumagai and Oba) uses a static permittivity of 11.4 to 14.5 by axis.", "The remaining notes are on the crystal's structure and ground state.", "The gap in r²SCAN is typically 20 to 30% too narrow, by our tests."], "caution": "Some of these results are doubtful; see the notes after them.", "values": {"host_band_gap_eV": 4.15, "stable_charges": [2, 1, 0, -2], "transition_levels": [{"charges": "+2/+1", "above_valence_band_eV": 0.64, "below_conduction_band_eV": 3.51}, {"charges": "+1/0", "above_valence_band_eV": 0.87, "below_conduction_band_eV": 3.29}, {"charges": "0/-2", "above_valence_band_eV": 2.74, "below_conduction_band_eV": 1.41}], "formation_energy_with_fermi_level_at_valence_band_top_eV": {"+2": -0.06, "+1": 0.58, "0": 1.45, "-1": 4.45, "-2": 6.92}, "formation_energy_with_fermi_level_in_mid_gap_eV": 1.45, "growth_for_these_energies": {"favours_the_defect": "most", "chemical_potentials_from_elements_at_0_K_eV": {"S": 0.0}, "in_equilibrium_with": ["elemental S"]}, "opposite_growth": {"chemical_potentials_from_elements_at_0_K_eV": {"S": -2.08}, "in_equilibrium_with": ["elemental Al", "solid BaAl₂S₄ (structure by analogy)"], "adds_to_formation_energy_eV": 2.08}, "unpaired_electrons": {"+2": 0, "+1": 1, "0": 0, "-2": 0}, "capture_of_a_carrier": {"charge_before": -2, "captures": "hole", "zero_phonon_line_eV": 2.47, "relaxation_energy_eV": 1.03, "mean_phonon_energy_meV": null, "huang_rhys_factor": null, "classical_barrier_to_nonradiative_capture_eV": null, "emission_peak_if_radiative_eV": 1.44, "emission_width_at_300_K_eV": 0.56}}, "structure": {"cell": {"a": 14.908, "b": 6.253, "c": 5.924}, "sites": [["Ba", "2a", 0, 0.1566, 0], ["Al", "4b", 0.1194, 0.6711, 0.4009], ["Al", "4b", 0.2479, 0.1848, 0.4179], ["S", "2a", 0, 0.856, 0.5152], ["S", "4b", 0.1168, 0.3283, 0.5058], ["S", "4b", 0.1193, 0.6939, 0.0232], ["S", "4b", 0.2511, 0.1672, 0.0286]], "relaxed_in": "r²SCAN", "starting_structure": "a measured one from the Crystallography Open Database"}, "ground_state": {"method": "r²SCAN", "program": "our DFT code", "energy_above_hull_meV_per_atom": 0, "magnetic_order": "none"}, "notes_on_the_results": {"notes": ["Aligned by the mean electrostatic potential, HSE06's valence-band top lies 0.46 eV below r²SCAN's, and its conduction-band bottom 0.11 eV above r²SCAN's, whose gap is 3.58 eV with the supercell's settings. Unless it is said below, a deep level stays put while those edges move, so its depth changes by that edge's shift.", "The level (0/−2) takes more than one electron at once (negative U), and there the charge −1 lies 0.26 eV higher.", "At a charge of −2, it has 3 Al at 2.33 to 2.38 Å, 1 S at 2.80 Å and 1 Ba at 2.98 Å, and one S atom has moved 1.0 Å away from it. At a charge of 0, it has 2 S at 2.16 to 2.60 Å and 1 Al at 2.40 Å. At a charge of +1, with one unpaired electron and 86% of the atoms' spin on two S, it has 1 S at 2.11 Å. At a charge of +2, it has 2 S at 2.09 Å.", "At a charge of −2 the defect can capture a hole from the valence-band top, which frees 2.47 eV. The atoms then rearrange, by 32.2 amu^½ Å in mass-weighted distance, and give 1.03 eV to phonons, so the emission peaks at 1.44 eV. Of that relaxation, 0.23 eV is the correction for the cell's size, mostly for the ions' polarisation beyond it. The motion and its forces are only those within the cell. An atom moves by 1.5 Å or more, so that distance is too long if a like site lies nearer. By the forces that set off that motion, the phonons' mean energy is 26 meV, and so the Huang–Rhys factor is 40. That makes the band 0.38 eV wide at half its height in the cold, and 0.56 eV at 300 K. The two states' parabolas cross 0.51 eV up, which is the classical barrier to capture without light. Any error in HSE06's gap passes into these energies. This capture is at the level (−1/−2), 2.47 eV above the valence-band top and 1.68 eV below the conduction-band bottom. That isn't among the levels above, since the state at a charge of −1 misses being stable by 0.26 eV where it comes nearest. In that state, with one unpaired electron and 82% of the atoms' spin on two S, it has 2 Al at 2.35 to 2.38 Å, 2 S at 2.63 to 2.86 Å and 1 Ba at 3.25 Å, and one S atom has moved 1.0 Å away from it. One pair of parabolas doesn't describe so long a move, so the phonons' energy, the Huang–Rhys factor and the barrier can't be trusted. The hole is taken from its band's edge, though by this method it first traps itself in this crystal, by 0.49 eV, which would lower the zero-phonon line by as much. In our tests in GaN, this method's emission peaks were 0.15 to 0.9 eV too low.", "With the Fermi level less than 0.03 eV above the valence-band top, or less than 0.69 eV below the conduction-band bottom, its energy is below zero, so it would form until it had pushed the Fermi level back.", "The charge +1 is stable by only 0.11 eV, which is within this method's error, so it may not be stable at all. Each charge's spin was chosen at a k-point that splits degenerate levels, and in PBEsol unless another came close there, so a higher one may be the true one. Only its likeliest places were calculated, so a lower one may have been missed. Only the nearest neighbours are listed, so longer bonds may be left out. HSE06 often makes so wide a gap too narrow, by a few tenths of an eV or, in the widest, by over 2 eV, so levels may lie further from one edge or both than is given, and one just inside the true gap may be missed. The edges' error also passes into the formation energies of charged states, and of those with a shallow or localised carrier."]}, "run_times": {"this_property": ["Our DFT code, r²SCAN single point (24 atoms, 18 k-points): 18 s on 4 vCPUs (AMD EPYC).", "Our DFT code, HSE06 single point with band energies (24 atoms, 12 k-points, bands at 3 k-points): 92 s on 16 vCPUs (AMD EPYC).", "Our DFT code, r²SCAN single point with band energies (24 atoms, 36 k-points, bands at 4 k-points): 26 s on 4 vCPUs (AMD EPYC).", "Our DFT code, r²SCAN DFPT Γ-point phonons, permittivity and Born charges with their ground state (24 atoms, 18 k-points, further k-points of its own for the field's response): 72 s on 16 vCPUs (AMD EPYC).", "Our DFT code, r²SCAN DFPT Γ-point phonons with their ground state (24 atoms, 72 k-points): 2.1 min on 16 vCPUs (AMD EPYC).", "pydefect, finite-size charge corrections, 17 runs: 3 to 4 s each on 4 vCPUs (AMD EPYC), summing to 54 s.", "Its runs, timed or not, include those on the perfect crystal, and any on an element, but not those behind its hull of competing phases."]}}